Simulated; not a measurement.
{"formula": "Rb2Pd3S4", "space_group": "Fmmm", "property": "refractive index and optical absorption", "method": {"name": "r²SCAN by independent particles, moved to HSE06's gap, without excitons, local fields, phonons or spin–orbit coupling", "program": "dft", "known_error": "In our tests on 54 crystals with direct gaps over 1.2 eV, it missed the refractive index measured below the gap by 3% on average, while Abbe numbers were about a quarter too high, and absorption near the edge was often only half the measured."}, "notes": ["The onsets share the error of HSE06's gap. In our tests on nine compounds of Pd, Pt or Ir without moments, none an oxide, fluoride or chloride, HSE06 missed the measured gap by 0.3 eV on average, either way.", "Coordinates of k are in the reciprocal axes of the conventional cell.", "The remaining notes are on the crystal's structure and ground state.", "The gap in r²SCAN is typically 20 to 30% too narrow, by our tests."], "structure": {"cell": {"a": 6.27, "b": 10.602, "c": 13.542}, "sites": [["Rb", "8i", 0, 0, 0.3412], ["Pd", "4a", 0, 0, 0], ["Pd", "8e", 0.25, 0.25, 0], ["S", "16m", 0, 0.168, 0.1135]], "relaxed_in": "r²SCAN", "starting_structure": "a calculated one from the Materials Project"}, "values": {"refractive_index_at_long_wavelengths": 2.49, "electronic_permittivity": 6.21, "refractive_index_at_589_nm": 2.83, "refractive_index_at_589_nm_by_polarisation": {"along a": 2.76, "along b": 2.77, "along c": 2.94}, "birefringence_at_long_wavelengths": 0.013, "birefringence_at_589_nm": 0.183, "abbe_number": null, "onset_of_direct_absorption_at_1_per_μm_eV": 2.34, "onset_above_band_gap_eV": 0.15, "onset_of_direct_absorption_at_10_per_μm_eV": 2.71, "direct_absorption_at_589_nm_per_μm": 0, "efficiency_of_an_ideal_solar_cell_0.5_μm_thick_by_direct_absorption_percent": 14.2}, "ground_state": {"method": "r²SCAN", "program": "dft", "energy_above_hull_meV_per_atom": 0, "magnetic_order": "none"}, "notes_on_the_results": {"notes": ["Every transition is moved up by 0.87 eV, which makes the least direct gap 2.33 eV, as in HSE06. The band gap in HSE06 is 2.20 eV, and without phonons nothing is absorbed between the two.", "The transition across r²SCAN's least direct gap, at a point near k = (0, 0.71, 1), is weak: its Kane energy 2|p|²/m is 0.22 eV, as a mean over polarisations (0.00 along a, 0.00 along b and 0.65 along c). The first transition at that point whose mean Kane energy is 1 eV or more lies 0.95 eV higher.", "Some polarisation reaches 1 per μm at 2.33 eV, and at 2.81 eV all of them do, a spread of 0.48 eV. By axis, it is first reached at 2.79 eV along a, 2.50 eV along b and 2.33 eV along c.", "Up to 9 eV, the mean ε₂, smoothed, has peaks of 4.1 at 2.8 eV, 12 at 3.5 eV, 5.5 at 5.0 eV and 5.7 at 6.0 eV.", "The mean index rises by 0.4937 from 656 to 486 nm, for an Abbe number of 3.7, which doesn't count, since the crystal absorbs at or near those wavelengths.", "Sunlight (AM1.5G) offers 10.7 mA/cm² above the band gap of 2.20 eV, of which a film 500 nm thick on a mirror, with no reflection at its front, absorbs 8.2 by direct transitions. With only the radiative loss of a perfect absorber with that gap, a film's efficiency would be 14.2%."]}, "run_times": {"this_property": ["HSE06 single point with band energies (9 atoms, 84 k-points, bands at 7 k-points): 27 s on 16 vCPUs (AMD EPYC).", "r²SCAN single point with independent-particle optics, 2 runs (9 atoms, 84 k-points): 13 s (1 k-point for the optics, 29 empty bands) and 2.9 min (57 empty bands) on 4 vCPUs (AMD EPYC).", "Together these used 20 vCPU-minutes."]}}